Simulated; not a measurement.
{"formula": "Fe3Co4Ge2", "space_group": "P-3m1", "property": "surface energy and work function", "of": {"face": "(0 1 -1 3)", "termination": "Fe3Co4Ge2, with Fe3Co4Ge2 at 2.02 Å beneath it as cut"}, "method": {"name": "r²SCAN on a slab", "program": "dft", "known_error": "In our r²SCAN tests on four faces of Fe and Ni, work functions were 0.25 to 1.0 eV too low, and Fe's mean surface energy matched measurement; other magnets' are untested."}, "notes": ["The slab was started in the crystal's magnetic order, and no other was tried at the face.", "The surface stress is rough: in our test on one face of a metal, it went from 0.8 to 1.9 N/m with the mesh and the thickness.", "The moments are sizes, for each element's outermost atoms, however deep those lie. Each is within a sphere whose radius is about 0.4 of its atom's shortest bond, so a change in that bond at the face changes the value by that alone.", "The slab is bare and stoichiometric. A learned potential (PET-OMat) chose its cut and starting positions, from which r²SCAN relaxed it. A reconstruction may have been missed, and no other thickness was tried.", "The remaining notes are on the crystal's structure and ground state.", "r²SCAN puts the magnetic metals Cr, Fe and Co too low in energy beside many of their compounds, so one that has been made can seem unstable, most of all where that element is among its competing phases.", "r²SCAN can give a metal moments that are too large, or that the real one lacks, and can choose the wrong order."], "values": {"surface_energy_J_per_m2": 1.97, "work_function_eV": 4.74, "tensile_surface_stress_averaged_over_directions_N_per_m": 2.9, "outer_atoms_move_out_from_slab_middle_A": {"Co": -0.09, "Fe": -0.03, "Ge": 0.15}, "moment_within_spheres_of_topmost_atoms_μB": {"Co": {"least": 1.56, "greatest": 1.89}, "Fe": 3.06}, "their_moment_within_spheres_in_the_crystal_μB": {"Co": 1.58, "Fe": 2.96}}, "structure": {"cell": {"a": 4.019, "c": 7.465}, "sites": [["Fe", "1a", 0, 0, 0], ["Fe", "2d", "1/3", "2/3", 0.4375], ["Co", "2c", 0, 0, 0.3322], ["Co", "2d", "1/3", "2/3", 0.1077], ["Ge", "2d", "1/3", "2/3", 0.7775]], "relaxed_in": "r²SCAN", "starting_structure": "a calculated one from the Alexandria database", "slab": {"atoms": 54, "thickness_A": 12.1, "surface_cell": {"a": 4.02, "b": 12.99, "gamma": 98.9}}}, "ground_state": {"method": "r²SCAN", "program": "dft", "energy_above_hull_meV_per_atom": 33, "magnetic_order": "ferromagnetic"}, "notes_on_the_results": {"notes": ["The cut breaks 23.3 Fe–Co (2.45 to 2.89 Å), 19.4 Fe–Ge (2.54 to 2.85 Å), 13.6 Co–Co (2.50 to 2.86 Å), 11.6 Co–Ge (2.46 to 2.47 Å) and 1.9 Fe–Fe (2.50 Å) bonds per nm², for the two new faces together."]}, "run_times": {"this_property": ["The learned potential PET-OMat, first guess at the structure, which DFT may not use (9 atoms): 7 s on 4 vCPUs (AMD EPYC).", "The learned potential PET-OMat, screening and relaxations of candidate slabs, 3 runs (at most 96 atoms): from 38 s (1 face) to 1.8 min (15 faces) on 16 vCPUs (Intel Xeon), summing to 3.2 min.", "r²SCAN relaxation in a fixed cell, 4 runs (spin-polarised, cell with vacuum): from 36 s (18 atoms, 81 k-points, 4 steps) to 5.0 min (36 atoms, 54 k-points, 5 steps) on 16 vCPUs, summing to 10 min.", "r²SCAN single point, 6 runs (spin-polarised): from 28 s (9 atoms, 1,764 k-points) to 9.0 min (36 atoms, 112 k-points, cell with vacuum) on 16 vCPUs, summing to 20 min.", "r²SCAN single point (27 atoms, 112 k-points, spin-polarised, cell with vacuum): 6 s on one H100 GPU.", "r²SCAN single point (9 atoms, 2,128 k-points, spin-polarised): 4.1 min on 4 vCPUs (AMD EPYC).", "Together these used 9.1 vCPU-hours and 6 s of an H100.", "These runs were for 4 cuts of its faces together."]}}